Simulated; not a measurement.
{"formula": "CsFeCl4", "space_group": "Pnma", "property": "infrared spectrum", "method": {"name": "r²SCAN+U+rVV10 (U = 2.5 eV on Fe), from the harmonic vibrations at Γ and the Born charges, with those charges from Berry phases, and with the electronic permittivity in HSE06", "program": "dft", "known_error": "In our tests of r²SCAN on 200 measured infrared and Raman lines of 41 crystals, half of the frequencies were within 1.6% and nine in ten within 7%, soft ones worst, but no intensity was compared with a measurement; none of those tests was on a magnet."}, "notes": ["In our tests HSE06's electronic permittivity was 5% below the measured one in MnO, and 7 to 25% below PBEsol+U's in four oxides.", "By symmetry, the optical modes are 11Ag + 7B1g + 11B2g + 7B3g, seen in Raman spectra alone; 10B1u + 6B2u + 10B3u, seen in infrared spectra alone; and 7Au, seen in neither.", "Only a few kinds of bond are examined in naming a mode's motion, so it may also stretch others.", "The lines are at their harmonic, transverse frequencies. Stability away from Γ wasn't calculated. Intensities are areas, averaged over directions and for a mole of the formula as it's written. A relative one has the largest as 100, and is null where symmetry forbids the line. Brackets give the direction of the field that is absorbed. Only the main shares of the kinetic energy are given.", "The remaining notes are on the crystal's structure and ground state.", "In our tests on five chlorides and bromides, the gap in r²SCAN with a U was up to 1.5 eV too narrow.", "r²SCAN+U+rVV10 can choose the wrong magnetic order, or give one to a crystal that really has none."], "caution": "Some of these results are doubtful; see the notes after them.", "structure": {"cell": {"a": 11.643, "b": 7.02, "c": 9.254}, "sites": [["Cs", "4c", 0.1796, 0.25, 0.173], ["Fe", "4c", 0.0726, 0.25, 0.6926], ["Cl", "4c", 0.2281, 0.25, 0.5567], ["Cl", "4c", 0.4111, 0.25, 0.9311], ["Cl", "8d", 0.0824, -0.0013, 0.8353]], "relaxed_in": "r²SCAN+U+rVV10 (U = 2.5 eV on Fe)", "starting_structure": "a measured one from the Crystallography Open Database"}, "values": {"infrared_active_lines": 26, "strongest_line_cm-1": 372, "its_intensity_km_per_mol": 198, "total_intensity_km_per_mol": 696, "highest_polar_longitudinal_frequency_cm-1": 415, "lines": [{"frequency_cm-1": 12, "symmetry": "B2u (∥ b)", "relative_intensity": 5, "raman_active": false, "kinetic_energy": "Cl 73%, Cs 24%", "motion": "turns FeCl₄ groups"}, {"frequency_cm-1": 18, "symmetry": "B3u (∥ a)", "relative_intensity": 2, "raman_active": false, "kinetic_energy": "Cl 81%, Cs 18%", "motion": "turns FeCl₄ groups"}, {"frequency_cm-1": 20, "symmetry": "B3g", "relative_intensity": null, "raman_active": true, "kinetic_energy": "Cs 49%, Cl 43%"}, {"frequency_cm-1": 20, "symmetry": "Au", "relative_intensity": null, "raman_active": false, "kinetic_energy": "Cs 54%, Cl 44%"}, {"frequency_cm-1": 22, "symmetry": "Ag", "relative_intensity": null, "raman_active": true, "kinetic_energy": "Cl 73%, Cs 23%", "motion": "turns FeCl₄ groups"}, {"frequency_cm-1": 23, "symmetry": "B1u (∥ c)", "relative_intensity": 3, "raman_active": false, "kinetic_energy": "Cl 72%, Cs 18%"}, {"frequency_cm-1": 25, "symmetry": "B1g", "relative_intensity": null, "raman_active": true, "kinetic_energy": "Cs 62%, Cl 34%"}, {"frequency_cm-1": 30, "symmetry": "B2g", "relative_intensity": null, "raman_active": true, "kinetic_energy": "Cs 54%, Cl 32%"}, {"frequency_cm-1": 37, "symmetry": "Ag", "relative_intensity": null, "raman_active": true, "kinetic_energy": "Cs 57%, Cl 31%"}, {"frequency_cm-1": 38, "symmetry": "B1g", "relative_intensity": null, "raman_active": true, "kinetic_energy": "Cl 83%"}, {"frequency_cm-1": 41, "symmetry": "Au", "relative_intensity": null, "raman_active": false, "kinetic_energy": "Cl 59%, Cs 29%"}, {"frequency_cm-1": 44, "symmetry": "B3g", "relative_intensity": null, "raman_active": true, "kinetic_energy": "Cs 44%, Cl 38%, Fe 17%"}, {"frequency_cm-1": 46, "symmetry": "B2g", "relative_intensity": null, "raman_active": true, "kinetic_energy": "Cl 77%"}, {"frequency_cm-1": 48, "symmetry": "B3u (∥ a)", "relative_intensity": 0, "raman_active": false, "kinetic_energy": "Cs 80%"}, {"frequency_cm-1": 48, "symmetry": "Ag", "relative_intensity": null, "raman_active": true, "kinetic_energy": "Cs 86%"}, {"frequency_cm-1": 49, "symmetry": "Au", "relative_intensity": null, "raman_active": false, "kinetic_energy": "Cl 95%", "motion": "turns FeCl₄ groups"}, {"frequency_cm-1": 54, "symmetry": "B3g", "relative_intensity": null, "raman_active": true, "kinetic_energy": "Cl 91%", "motion": "turns FeCl₄ groups"}, {"frequency_cm-1": 56, "symmetry": "B2u (∥ b)", "relative_intensity": 4, "raman_active": false, "kinetic_energy": "Cl 81%, Cs 17%", "motion": "turns FeCl₄ groups"}, {"frequency_cm-1": 59, "symmetry": "B3u (∥ a)", "relative_intensity": 0, "raman_active": false, "kinetic_energy": "Cl 65%, Fe 24%", "motion": "shifts FeCl₄ groups"}, {"frequency_cm-1": 60, "symmetry": "B1u (∥ c)", "relative_intensity": 0, "raman_active": false, "kinetic_energy": "Cs 92%"}, {"frequency_cm-1": 60, "symmetry": "B1g", "relative_intensity": null, "raman_active": true, "kinetic_energy": "Cl 57%, Cs 34%"}, {"frequency_cm-1": 61, "symmetry": "B2g", "relative_intensity": null, "raman_active": true, "kinetic_energy": "Cs 63%, Cl 28%"}, {"frequency_cm-1": 62, "symmetry": "Au", "relative_intensity": null, "raman_active": false, "kinetic_energy": "Cl 79%, Cs 15%", "motion": "turns FeCl₄ groups"}, {"frequency_cm-1": 62, "symmetry": "Ag", "relative_intensity": null, "raman_active": true, "kinetic_energy": "Cl 61%, Fe 30%", "motion": "shifts FeCl₄ groups"}, {"frequency_cm-1": 65, "symmetry": "B1u (∥ c)", "relative_intensity": 7, "raman_active": false, "kinetic_energy": "Cs 41%, Cl 40%, Fe 19%"}, {"frequency_cm-1": 69, "symmetry": "B3g", "relative_intensity": null, "raman_active": true, "kinetic_energy": "Cl 97%", "motion": "turns FeCl₄ groups"}, {"frequency_cm-1": 70, "symmetry": "B1g", "relative_intensity": null, "raman_active": true, "kinetic_energy": "Cl 96%", "motion": "turns FeCl₄ groups"}, {"frequency_cm-1": 71, "symmetry": "B2u (∥ b)", "relative_intensity": 3, "raman_active": false, "kinetic_energy": "Cl 74%, Cs 19%", "motion": "turns FeCl₄ groups"}, {"frequency_cm-1": 72, "symmetry": "B2g", "relative_intensity": null, "raman_active": true, "kinetic_energy": "Cs 51%, Cl 36%"}, {"frequency_cm-1": 79, "symmetry": "B1u (∥ c)", "relative_intensity": 0, "raman_active": false, "kinetic_energy": "Cl 76%, Fe 19%"}, {"frequency_cm-1": 80, "symmetry": "B2g", "relative_intensity": null, "raman_active": true, "kinetic_energy": "Cl 69%, Fe 16%, Cs 15%"}, {"frequency_cm-1": 83, "symmetry": "B3u (∥ a)", "relative_intensity": 9, "raman_active": false, "kinetic_energy": "Cs 48%, Cl 38%"}, {"frequency_cm-1": 90, "symmetry": "Ag", "relative_intensity": null, "raman_active": true, "kinetic_energy": "Cl 54%, Fe 26%, Cs 20%"}, {"frequency_cm-1": 105, "symmetry": "B1u (∥ c)", "relative_intensity": 1, "raman_active": false, "kinetic_energy": "Cl 94%", "motion": "bends FeCl₄ groups"}, {"frequency_cm-1": 107, "symmetry": "B2g", "relative_intensity": null, "raman_active": true, "kinetic_energy": "Cl 85%", "motion": "bends FeCl₄ groups"}, {"frequency_cm-1": 108, "symmetry": "Ag", "relative_intensity": null, "raman_active": true, "kinetic_energy": "Cl 95%", "motion": "bends FeCl₄ groups"}, {"frequency_cm-1": 112, "symmetry": "B3u (∥ a)", "relative_intensity": 0, "raman_active": false, "kinetic_energy": "Cl 96%", "motion": "bends FeCl₄ groups"}, {"frequency_cm-1": 112, "symmetry": "B2u (∥ b)", "relative_intensity": 1, "raman_active": false, "kinetic_energy": "Cl 98%", "motion": "bends FeCl₄ groups"}, {"frequency_cm-1": 116, "symmetry": "Au", "relative_intensity": null, "raman_active": false, "kinetic_energy": "Cl 77%, Fe 22%", "motion": "bends FeCl₄ groups"}, {"frequency_cm-1": 116, "symmetry": "B3g", "relative_intensity": null, "raman_active": true, "kinetic_energy": "Cl 98%", "motion": "bends FeCl₄ groups"}, {"frequency_cm-1": 119, "symmetry": "B1g", "relative_intensity": null, "raman_active": true, "kinetic_energy": "Cl 93%", "motion": "bends FeCl₄ groups"}, {"frequency_cm-1": 125, "symmetry": "Au", "relative_intensity": null, "raman_active": false, "kinetic_energy": "Cl 91%", "motion": "bends FeCl₄ groups"}, {"frequency_cm-1": 127, "symmetry": "B2u (∥ b)", "relative_intensity": 6, "raman_active": false, "kinetic_energy": "Cl 75%, Fe 25%", "motion": "bends FeCl₄ groups"}, {"frequency_cm-1": 135, "symmetry": "B1g", "relative_intensity": null, "raman_active": true, "kinetic_energy": "Cl 82%, Fe 18%", "motion": "bends FeCl₄ groups"}, {"frequency_cm-1": 136, "symmetry": "B1u (∥ c)", "relative_intensity": 4, "raman_active": false, "kinetic_energy": "Cl 80%, Fe 19%", "motion": "bends FeCl₄ groups"}, {"frequency_cm-1": 137, "symmetry": "B3g", "relative_intensity": null, "raman_active": true, "kinetic_energy": "Cl 77%, Fe 23%", "motion": "bends FeCl₄ groups"}, {"frequency_cm-1": 140, "symmetry": "B3u (∥ a)", "relative_intensity": 0, "raman_active": false, "kinetic_energy": "Cl 74%, Fe 25%", "motion": "bends FeCl₄ groups"}, {"frequency_cm-1": 140, "symmetry": "Ag", "relative_intensity": null, "raman_active": true, "kinetic_energy": "Cl 86%", "motion": "bends FeCl₄ groups"}, {"frequency_cm-1": 143, "symmetry": "B2g", "relative_intensity": null, "raman_active": true, "kinetic_energy": "Cl 81%, Fe 18%", "motion": "bends FeCl₄ groups"}, {"frequency_cm-1": 144, "symmetry": "Ag", "relative_intensity": null, "raman_active": true, "kinetic_energy": "Cl 77%, Fe 21%", "motion": "bends FeCl₄ groups"}, {"frequency_cm-1": 146, "symmetry": "B1u (∥ c)", "relative_intensity": 1, "raman_active": false, "kinetic_energy": "Cl 81%, Fe 17%", "motion": "bends FeCl₄ groups"}, {"frequency_cm-1": 146, "symmetry": "B3u (∥ a)", "relative_intensity": 9, "raman_active": false, "kinetic_energy": "Cl 78%, Fe 20%", "motion": "bends FeCl₄ groups"}, {"frequency_cm-1": 151, "symmetry": "B2g", "relative_intensity": null, "raman_active": true, "kinetic_energy": "Cl 83%, Fe 17%", "motion": "bends FeCl₄ groups"}, {"frequency_cm-1": 334, "symmetry": "B3u (∥ a)", "relative_intensity": 0, "raman_active": false, "kinetic_energy": "Cl 100%", "motion": "stretches Fe–Cl symmetrically"}, {"frequency_cm-1": 335, "symmetry": "B2g", "relative_intensity": null, "raman_active": true, "kinetic_energy": "Cl 100%", "motion": "stretches Fe–Cl symmetrically"}, {"frequency_cm-1": 339, "symmetry": "Ag", "relative_intensity": null, "raman_active": true, "kinetic_energy": "Cl 99%", "motion": "stretches Fe–Cl symmetrically"}, {"frequency_cm-1": 340, "symmetry": "B1u (∥ c)", "relative_intensity": 0, "raman_active": false, "kinetic_energy": "Cl 100%", "motion": "stretches Fe–Cl symmetrically"}, {"frequency_cm-1": 371, "symmetry": "Au", "relative_intensity": null, "raman_active": false, "kinetic_energy": "Cl 55%, Fe 45%", "motion": "stretches Fe–Cl antisymmetrically"}, {"frequency_cm-1": 372, "symmetry": "B2u (∥ b)", "relative_intensity": 100, "raman_active": false, "kinetic_energy": "Cl 55%, Fe 45%", "motion": "stretches Fe–Cl antisymmetrically"}, {"frequency_cm-1": 377, "symmetry": "B1u (∥ c)", "relative_intensity": 92, "raman_active": false, "kinetic_energy": "Cl 55%, Fe 45%", "motion": "stretches Fe–Cl antisymmetrically"}, {"frequency_cm-1": 378, "symmetry": "Ag", "relative_intensity": null, "raman_active": true, "kinetic_energy": "Cl 55%, Fe 45%", "motion": "stretches Fe–Cl antisymmetrically"}, {"frequency_cm-1": 379, "symmetry": "B1g", "relative_intensity": null, "raman_active": true, "kinetic_energy": "Cl 56%, Fe 44%", "motion": "stretches Fe–Cl antisymmetrically"}, {"frequency_cm-1": 380, "symmetry": "B3g", "relative_intensity": null, "raman_active": true, "kinetic_energy": "Cl 56%, Fe 44%", "motion": "stretches Fe–Cl antisymmetrically"}, {"frequency_cm-1": 387, "symmetry": "B3u (∥ a)", "relative_intensity": 26, "raman_active": false, "kinetic_energy": "Cl 56%, Fe 44%", "motion": "stretches Fe–Cl antisymmetrically"}, {"frequency_cm-1": 392, "symmetry": "Ag", "relative_intensity": null, "raman_active": true, "kinetic_energy": "Cl 55%, Fe 45%", "motion": "stretches Fe–Cl antisymmetrically"}, {"frequency_cm-1": 392, "symmetry": "B3u (∥ a)", "relative_intensity": 72, "raman_active": false, "kinetic_energy": "Cl 56%, Fe 44%", "motion": "stretches Fe–Cl antisymmetrically"}, {"frequency_cm-1": 393, "symmetry": "B2g", "relative_intensity": null, "raman_active": true, "kinetic_energy": "Cl 52%, Fe 48%", "motion": "stretches Fe–Cl antisymmetrically"}, {"frequency_cm-1": 401, "symmetry": "B2g", "relative_intensity": null, "raman_active": true, "kinetic_energy": "Cl 56%, Fe 44%", "motion": "stretches Fe–Cl antisymmetrically"}, {"frequency_cm-1": 407, "symmetry": "B1u (∥ c)", "relative_intensity": 5, "raman_active": false, "kinetic_energy": "Cl 53%, Fe 47%", "motion": "stretches Fe–Cl antisymmetrically"}]}, "ground_state": {"method": "r²SCAN+U+rVV10", "program": "dft", "energy_above_hull_meV_per_atom": 9, "magnetic_order": "antiferromagnetic"}, "notes_on_the_results": {"notes": ["The second strongest line, at 377 cm⁻¹, is 92% as strong as the strongest, so a small error could make them change places.", "The Born charges, as means over directions and each element's atoms, are 1.36 for Cs, 2.31 for Fe and −0.92 for Cl. A line's dipole needn't follow from the mean Born charges, since their principal values run from −1.77 to −0.45 for Cl.", "The polar mode at 12 cm⁻¹ is so soft that a small error in the forces would move it far.", "The lowest vibration at Γ, at 12 cm⁻¹, is too near zero to tell whether the crystal would distort."]}, "run_times": {"this_property": ["r²SCAN+U+rVV10 finite-difference Γ-point phonons with their ground state (24 atoms, 24 k-points, spin-polarised): 9.4 min on 16 vCPUs (AMD EPYC).", "r²SCAN+U+rVV10 single point with Berry-phase polarisation, 23 runs (24 atoms, 48 k-points, spin-polarised): 28 to 53 s each on 16 vCPUs (AMD EPYC), summing to 16 min.", "HSE06 single point (24 atoms, 8 k-points, spin-polarised): 71 s on 16 vCPUs (AMD EPYC).", "HSE06 DFPT permittivity and Born charges with their ground state (24 atoms, 8 k-points, further k-points of its own for the field's response, spin-polarised): 8.1 min on 32 vCPUs (AMD EPYC).", "Together these used 11 vCPU-hours."]}}